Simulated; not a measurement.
{"series": "Capture at the levels of Pb_Zr in monoclinic ZrO₂", "what_changes": "the charge", "about": "These values are gathered from the members' own records, and the series may have further members that aren't given here. A pair of members is compared in the methods that have both. The methods disagree on it if two put it in opposite orders, each by more than any stated margin, and it's otherwise too close to tell if one is within that margin. Signs are counted likewise. A percentage is null where the mean size is within the margin. Agreement between methods doesn't show that they're right.", "quantities": [{"quantity": "the level above the valence band, in eV", "methods_and_checks": ["DFT, in supercells of 120 to 224 sites, with the screened hybrid HSE06, r²SCAN with 1/ε∞ of exact exchange (DD-r²SCAN), the middle-range hybrid HISS and plain r²SCAN. Each has its own band edges and its own curves, along the line between the two charges' minima. A small v is a vacancy. HSE06's levels passed their lab check, missing 55 measured ones, mostly in Si, Ge and GaN, by 0.13 eV on average (10% of the gap), while HISS's and r²SCAN's failed it. HSE06's differences within a host missed by 0.14 eV, nearly their own mean size, its only three in oxides were about 0.4 eV too shallow, and no gate oxide or silicon nitride was checked."], "members": [{"member": "(+1/0)", "note": "Its own record has further notes.", "HSE06": 0.34, "DD-r²SCAN": 0.68, "HISS": 0.79}, {"member": "(0/-1)", "note": "-1 is never the stable charge.", "HSE06": 3.23, "DD-r²SCAN": 3.63, "HISS": 3.89, "r²SCAN": 2.48}, {"member": "(-1/-2)", "note": "-1 is never the stable charge.", "HSE06": 2.87, "DD-r²SCAN": 3.27, "HISS": 3.46, "r²SCAN": 2.22}], "agreement": {"margin": 0.03, "all methods": {"on_each_member's_sign": {"agree": 3, "disagree": 0}, "on_each_pair's_order": {"agree": 3, "disagree": 0}}, "DD-r²SCAN against HSE06": {"on_each_member's_sign": {"agree": 3, "disagree": 0}, "on_each_pair's_order": {"agree": 3, "disagree": 0}, "mean_difference": 0.38, "mean_absolute_difference_as_percent_of_the_mean_size": 17.7, "mean_absolute_difference_in_changes_between_members_as_percent_of_their_mean_size": 2.1}, "HISS against HSE06": {"on_each_member's_sign": {"agree": 3, "disagree": 0}, "on_each_pair's_order": {"agree": 3, "disagree": 0}, "mean_difference": 0.567, "mean_absolute_difference_as_percent_of_the_mean_size": 26.4, "mean_absolute_difference_in_changes_between_members_as_percent_of_their_mean_size": 7.3}, "r²SCAN against HSE06": {"on_each_member's_sign": {"disagree": 0}, "on_each_pair's_order": {"disagree": 0}, "mean_difference": -0.7, "mean_absolute_difference_as_percent_of_the_mean_size": 23.0, "mean_absolute_difference_in_changes_between_members_as_percent_of_their_mean_size": 27.8}}}, {"quantity": "the mean of the two charges' relaxation energies, in eV", "methods_and_checks": ["DFT, in supercells of 120 to 224 sites, with the screened hybrid HSE06, r²SCAN with 1/ε∞ of exact exchange (DD-r²SCAN), the middle-range hybrid HISS and plain r²SCAN. Each has its own band edges and its own curves, along the line between the two charges' minima. A small v is a vacancy. These missed their lab check: 20 in HSE06, mostly in GaN, were too large by 0.17 eV on average (53% of their mean), as an offset and not a factor, though changes within a host were good to 28%."], "members": [{"member": "(+1/0)", "note": "Its own record has further notes. HSE06's, DD-r²SCAN's and HISS's rest on an extended curve.", "HSE06": 1.27, "DD-r²SCAN": 1.31, "HISS": 1.36}, {"member": "(0/-1)", "note": "-1 is never the stable charge.", "HSE06": 1.13, "DD-r²SCAN": 1.18, "HISS": 1.28, "r²SCAN": 1.01}, {"member": "(-1/-2)", "note": "-1 is never the stable charge.", "DD-r²SCAN": 1.04, "HISS": 1.13, "r²SCAN": 0.9}]}, {"quantity": "the classical barrier to capturing an electron, in eV, where the level is in the gap and the curves give one under 2.5", "methods_and_checks": ["DFT, in supercells of 120 to 224 sites, with the screened hybrid HSE06, r²SCAN with 1/ε∞ of exact exchange (DD-r²SCAN), the middle-range hybrid HISS and plain r²SCAN. Each has its own band edges and its own curves, along the line between the two charges' minima. A small v is a vacancy. These missed their lab check: half of 16 in HSE06 were 0.12 to 2.3 eV where the measured activation energy is under 0.09, so a high one doesn't show that the real capture is slow."], "members": [{"member": "(+1/0)", "note": "Its own record has further notes. HSE06's and DD-r²SCAN's rest on an extended curve."}, {"member": "(0/-1)", "note": "-1 is never the stable charge. DD-r²SCAN's rests on an extended curve."}, {"member": "(-1/-2)", "note": "-1 is never the stable charge."}]}, {"quantity": "the classical barrier to capturing a hole, in eV, where the level is in the gap and the curves give one under 2.5", "methods_and_checks": ["DFT, in supercells of 120 to 224 sites, with the screened hybrid HSE06, r²SCAN with 1/ε∞ of exact exchange (DD-r²SCAN), the middle-range hybrid HISS and plain r²SCAN. Each has its own band edges and its own curves, along the line between the two charges' minima. A small v is a vacancy. These missed their lab check: half of 16 in HSE06 were 0.12 to 2.3 eV where the measured activation energy is under 0.09, so a high one doesn't show that the real capture is slow."], "members": [{"member": "(+1/0)", "note": "Its own record has further notes. HSE06's, DD-r²SCAN's and HISS's rest on an extended curve.", "DD-r²SCAN": 0.05, "HISS": 0.06}, {"member": "(0/-1)", "note": "-1 is never the stable charge."}, {"member": "(-1/-2)", "note": "-1 is never the stable charge."}]}]}